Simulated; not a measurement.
{"formula": "CaSb2F8", "space_group": "C2/m", "property": "phonon spectrum", "method": {"name": "harmonic phonons by finite displacements in r²SCAN+rVV10", "program": "Our DFT code for the forces and phonopy 4.13 for the dynamical matrices, with our own scripts for the force constants, their interpolation and the sums", "known_error": "In our tests of r²SCAN, 11 of 136 crystals with a measured structure had an imaginary mode, and in 7 crystals whose lowest mode was at 20i to 73i cm⁻¹, VASP's lay within 9 cm⁻¹ of it. Those tests had phonopy's usual interpolation, and not this one, which hasn't been tested against measurement. It's least sure for the softest sound waves, which it can make too stiff or too soft, above all in layers, chains or molecules."}, "notes": ["The force constants are from frozen waves at 9 distinct wavevectors, on a superlattice that is at least 12 Å across.", "The LO–TO splitting is from Born charges and ε∞ found by perturbation theory in our DFT code with r²SCAN.", "The optical frequencies at Γ are without the shift of the longitudinal modes.", "The zone's boundary is listed only where a wave doubles the cell.", "A negative frequency is an imaginary one.", "Wavevectors q are in the reciprocal axes of the conventional cell.", "The values leave out spin–orbit coupling.", "The remaining notes are on the crystal's structure and ground state.", "The gap of a halide in r²SCAN+rVV10 is typically 25 to 35% too narrow, by our tests."], "caution": "Some of these results are doubtful; see the notes after them.", "structure": {"cell": {"a": 9.615, "b": 7.192, "c": 5.158, "beta": 106.9}, "sites": [["Ca", "2a", 0, 0, 0], ["Sb", "4i", 0.3389, 0, 0.6805], ["F", "4i", 0.1377, 0, 0.7041], ["F", "4i", 0.3891, 0, 0.0806], ["F", "8j", 0.1554, 0.2121, 0.2395]], "relaxed_in": "r²SCAN+rVV10", "starting_structure": "a calculated one from the Alexandria database"}, "values": {"has_imaginary_modes": null, "highest_frequency_cm-1": 602, "optical_frequencies_at_gamma_cm-1": [69, 69, 83, 99, 105, 105, 105, 134, 136, 169, 182, 203, 214, 240, 247, 260, 261, 264, 271, 278, 292, 328, 335, 346, 422, 432, 459, 477, 531, 546], "highest_longitudinal_frequency_at_gamma_cm-1": 602, "frequencies_at_zone_boundary_cm-1": {"q = (0, 0, 1/2)": [-16, 53, 61, 64, 69, 89, 94, 102, 110, 126, 130, 136, 184, 196, 206, 210, 213, 250, 258, 269, 273, 285, 307, 308, 322, 324, 344, 423, 433, 485, 492, 537, 584], "q = (1, 0, 1/2)": [32, 36, 49, 61, 67, 93, 100, 102, 111, 118, 132, 150, 162, 167, 187, 213, 241, 246, 254, 258, 271, 292, 299, 310, 323, 334, 348, 413, 452, 478, 496, 527, 575], "q = (1, 0, 0)": [32, 56, 62, 65, 86, 89, 101, 102, 111, 118, 129, 134, 170, 182, 193, 209, 225, 235, 242, 254, 277, 290, 322, 322, 324, 330, 346, 425, 456, 467, 498, 536, 562], "q = (1/2, 1/2, 1/2)": [34, 55, 68, 69, 75, 86, 89, 93, 103, 135, 140, 161, 162, 184, 191, 197, 226, 245, 255, 269, 272, 283, 290, 298, 335, 362, 401, 411, 425, 473, 498, 522, 584], "q = (1/2, 1/2, 0)": [41, 54, 63, 64, 67, 80, 92, 103, 106, 135, 136, 153, 168, 189, 196, 207, 225, 250, 250, 256, 271, 272, 293, 322, 328, 356, 403, 415, 438, 477, 509, 547, 553]}, "dispersion_cm-1": {"(ζ, 0, 0)": {"ζ = 0": [0, 0, 0, 69, 69, 83, 105, 105, 105, 124, 136, 164, 169, 182, 203, 214, 247, 249, 260, 261, 266, 271, 278, 325, 328, 335, 346, 422, 432, 477, 514, 546, 570], "ζ = 1/2*": [30, 41, 56, 58, 83, 85, 93, 98, 110, 119, 138, 148, 176, 191, 198, 210, 224, 236, 250, 259, 275, 285, 302, 321, 326, 334, 347, 422, 442, 476, 506, 542, 566], "ζ = 1": [32, 56, 62, 65, 86, 89, 101, 102, 111, 118, 129, 134, 170, 182, 193, 209, 225, 235, 242, 254, 277, 290, 322, 322, 324, 330, 346, 425, 456, 467, 498, 536, 562]}, "(0, ζ, 0)": {"ζ = 0": [0, 0, 0, 69, 82, 99, 105, 105, 105, 108, 134, 136, 169, 182, 214, 218, 240, 247, 261, 264, 271, 271, 284, 292, 328, 346, 422, 432, 459, 477, 530, 531, 546], "ζ = 1/2*": [30, 45, 55, 70, 75, 87, 91, 101, 112, 127, 130, 161, 168, 177, 203, 210, 231, 241, 247, 255, 273, 280, 286, 326, 329, 359, 397, 409, 457, 472, 523, 537, 551], "ζ = 1": [32, 56, 62, 65, 86, 89, 101, 102, 111, 118, 129, 134, 170, 182, 193, 209, 225, 235, 242, 254, 277, 290, 322, 322, 324, 330, 346, 425, 456, 467, 498, 536, 562]}, "(0, 0, ζ)": {"ζ = 0": [0, 0, 0, 69, 69, 83, 105, 105, 105, 117, 136, 137, 169, 203, 208, 214, 244, 247, 260, 261, 271, 276, 278, 317, 328, 335, 346, 424, 432, 477, 477, 546, 589], "ζ = 1/4": [27, 40, 45, 50, 78, 83, 94, 100, 116, 123, 126, 136, 185, 196, 206, 212, 227, 247, 252, 271, 279, 282, 292, 304, 328, 333, 344, 422, 433, 480, 487, 541, 586], "ζ = 1/2": [-16, 53, 61, 64, 69, 89, 94, 102, 110, 126, 130, 136, 184, 196, 206, 210, 213, 250, 258, 269, 273, 285, 307, 308, 322, 324, 344, 423, 433, 485, 492, 537, 584]}}, "density_of_states": {"bin_width_cm-1": 40, "percent_of_modes": [3, 13, 13, 8, 8, 8, 11, 8, 7, 1, 5, 4, 4, 4, 3, 0], "percent_imaginary": "<0.1"}, "mean_frequency_cm-1": null, "zero_point_energy_meV_per_atom": null, "vibrational_entropy_J_per_K_mol_atoms": null, "isochoric_heat_capacity_J_per_K_mol_atoms": null}, "ground_state": {"method": "r²SCAN+rVV10", "program": "our DFT code", "energy_above_hull_meV_per_atom": 23, "magnetic_order": "none"}, "notes_on_the_results": {"notes": ["For the interpolation, each force constant, apart from the dipoles' part, which is summed by Ewald's method, is shared among its pair's periodic images, with weights that fall as the seventh power of their distance, and the shares are then adjusted to meet Born and Huang's conditions of rotational invariance and zero stress. That leaves the modes at the superlattice's own wavevectors as they were calculated.", "It isn't settled whether any mode is imaginary. The lowest calculated mode is 16i cm⁻¹ at q = (0, 0, 1/2). That mode's stiffness is within the calculation's noise of zero. It has 99% of its kinetic energy on F. F moves furthest.", "The sums over the modes don't count as values, since they need every mode to be real, which is in doubt. With every imaginary mode taken as a real one of the same size, the sums over the zone give a mean frequency of 241 cm⁻¹, a zero-point energy of 44.9 meV per atom, and at 298 K an entropy of 28.8 and a heat capacity of 21.7 J/(K·mol of atoms).", "The dispersion's lines are in the reciprocal axes of the conventional cell, and run from Γ up to the wave that doubles the primitive cell. A point with * is interpolated, which is least sure for the lowest branches, and can make a real mode imaginary, or an imaginary one real. At ζ = 0 the longitudinal modes have their shift for that direction."]}, "run_times": {"this_property": ["Our DFT code, r²SCAN+rVV10 single point, 23 runs (11 atoms, 64 k-points): 11 to 21 s each on 4 vCPUs (Intel Xeon), summing to 6.5 min.", "Our DFT code, r²SCAN+rVV10 single point, 106 runs: from 5 s (22 atoms, 32 k-points) to 29 s (44 atoms, 16 k-points) on 16 vCPUs, summing to 24 min.", "Our DFT code, r²SCAN DFPT permittivity and Born charges with their ground state (11 atoms, 60 k-points, further k-points of its own for the field's response): 9 s on 16 vCPUs (AMD EPYC).", "phonopy, phonon spectrum and thermal properties from given force constants (11 atoms): 8 s on 4 vCPUs (Intel Xeon).", "phonopy, phonon spectrum and thermal properties from given force constants (11 atoms): 23 s on 1 vCPU (Intel Xeon).", "phonopy, phonon density of states from given force constants (11 atoms): 7 s on 1 vCPU (Intel Xeon).", "phonopy, phonon dispersion from given force constants (11 atoms): 1 s on 1 vCPU (Intel Xeon).", "Together these used 6.9 vCPU-hours."]}}